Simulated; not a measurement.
{"formula": "Y2Cr2O7", "space_group": "I4_1/a", "property": "relaxed structure and formation energy", "method": {"name": "r²SCAN+U (U = 1 eV on Cr)", "program": "dft", "known_error": "On oxides and halides with a U in our tests, it missed measured formation enthalpies by 0.03 eV per atom and volumes by 1% on average. Its competing phases and elements may have used any of our builds. Put on one zero, their energies agreed within 0.13 meV per atom in nine of ten, but about one magnetic run in fifty ended in another state."}, "notes": ["A learned potential took the relaxation's first steps, and DFT finished it. No distortion of lower symmetry was looked for, except any that an order of spins or orbitals brings, so the crystal may be unstable against one.", "The hull is built from a list of measured and predicted phases of these elements, in the same method. Most of those were relaxed by a learned potential and then loosely by DFT, which in a few left the potential's cell as it was.", "The energies of the metals with a U, and of O₂, F₂ and Cl₂, each have a shift that is fitted to measured formation enthalpies.", "A label such as O1 counts that element's sites, in the structure's order.", "The formation energy is relative to hcp Y (ferromagnetic in r²SCAN, unlike the real metal; the moments lower that metal by about 40 meV per Y atom), Cr's fitted energy and O₂'s fitted energy.", "r²SCAN+U can choose the wrong magnetic order, or give one to a crystal that really has none."], "caution": "Some of these results are doubtful; see the notes after them.", "structure": {"origin_choice": 2, "cell": {"a": 7.036, "c": 9.936}, "sites": [["Y", "8c", 0, 0, 0], ["Cr", "8d", 0, 0, 0.5], ["O", "4a", 0, 0.25, 0.125], ["O", "8e", 0, 0.25, 0.422], ["O", "16f", 0.2021, 0.0471, 0.6306]], "relaxed_in": "r²SCAN+U (U = 1 eV on Cr)", "before_relaxation": {"source": "a calculated one from the Materials Project", "space_group": "P-1", "cell": {"a": 7.114, "b": 7.118, "c": 7.144, "alpha": 60.13, "beta": 89.93, "gamma": 60.02}, "sites": [["Y", "1a", 0, 0, 0], ["Y", "1b", 0, 0, 0.5], ["Y", "1c", 0, 0.5, 0], ["Y", "1e", 0.5, 0.5, 0], ["Cr", "1d", 0.5, 0, 0], ["Cr", "1f", 0.5, 0, 0.5], ["Cr", "1g", 0, 0.5, 0.5], ["Cr", "1h", 0.5, 0.5, 0.5], ["O", "2i", 0.1248, 0.7515, 0.8727], ["O", "2i", 0.1656, 0.2543, 0.4226], ["O", "2i", 0.1732, 0.2488, 0.8332], ["O", "2i", 0.1741, 0.657, 0.4141], ["O", "2i", 0.4181, 0.157, 0.1782], ["O", "2i", 0.4184, 0.752, 0.576], ["O", "2i", 0.4264, 0.7469, 0.1662]]}}, "values": {"formation_energy_eV_per_atom": -2.951, "energy_above_hull_meV_per_atom": 38, "band_gap_eV": 0.44, "gap_is_direct": false, "least_direct_gap_eV": 0.62, "density_g_per_cm3": 5.32, "volume_Å3_per_atom": 11.18, "magnetic_order": "ferromagnetic", "kind_of_order_is_decided_in_this_method": true, "net_moment_μB_per_formula_unit": 4.0, "dimensions_of_bonding": 3, "is_polar": false, "nearest_neighbours_Å": {"Cr–O": 1.89, "Y–O": 2.15}, "neighbours": {"Y": "8 O (2 at 2.15 and 6 at 2.43 to 2.49 Å, the nearest two 180° apart)", "Cr": "6 O (2 at 1.89, 2 at 1.92 and 2 at 1.95 Å) [CrO₆ octahedron, angles 84 to 96°]", "O1": "4 Y at 2.15 Å", "O2": "2 Cr at 1.92 Å (132° apart) and 2 Y at 2.45 Å", "O3": "2 Cr at 1.89 and 1.95 Å (133° apart) and 2 Y at 2.43 and 2.49 Å"}, "shortest_distances_of_other_pairs_Å": {"Y–Y": 3.52, "Y–Cr": 3.52, "Cr–Cr": 3.52}, "lowest_mixture_of_other_formulas": [{"formula": "YCrO4", "space_group": "I4_1/amd", "share_of_atoms": 0.545, "formation_energy_eV_per_atom": -2.792, "structure_is_from": "the Materials Project"}, {"formula": "YCrO3", "space_group": "Pnma", "share_of_atoms": 0.455, "formation_energy_eV_per_atom": -3.226, "structure_is_from": "the Materials Project"}], "energy_above_that_mixture_meV_per_atom": 38}, "notes_on_the_results": {"notes": ["The crystal's relaxation began in space group P-1 with 22 atoms in the primitive cell, and ended within 0.03 Å of the higher symmetry of space group I4_1/a.", "Through its 8 O, Y shares edges with 6 Y and 6 Cr. Through its 6 O, Cr shares edges with 6 Y, and corners with 6 Cr (Cr–O–Cr 132 to 133°).", "Learned potentials relaxed some other structures of this formula and put them higher, and DFT didn't calculate them, so one may still be lower.", "Occupations of the d shells' natural orbitals, out of 1 for each spin, with U = 1 eV on Cr: Cr, majority 0.97, 0.95, 0.44, 0.39, 0.37 and minority 0.33, 0.31, 0.18, 0.13, 0.11.", "The electrons with a U may settle in several states, and this is the lowest that a search found in this cell.", "The band gap is indirect, from a point near k = (0.7, 0.26, 0) to Γ. Both edges of the gap belong to the majority spin. The least direct gap within one spin lies at a point near k = (0.18, 0.63, 0). Here k is in the reciprocal axes of the conventional cell.", "In our tests on oxides of tetravalent or pentavalent Cr, so narrow a gap in r²SCAN with a U was typically a quarter of HSE06's. So it may be several times too narrow, though the only one that we could set against measurement was too wide."]}, "run_times": {"relaxation_and_ground_state": ["The learned potential PET-OMat, first guess at the structure, which DFT may not use (22 atoms): 6 s on 4 vCPUs (AMD EPYC).", "r²SCAN+U single point, 8 runs (22 atoms, spin-polarised): from 14 s (3×3×3 k-mesh, light settings) to 1.9 min (48 k-points) on 4 vCPUs, summing to 6.5 min.", "r²SCAN+U single point, 17 runs: from 5 s (22 atoms, 3×3×3 k-mesh, spin-polarised, light settings) to 2.3 min (44 atoms, 72 k-points, spin-polarised, light settings) on 16 vCPUs, summing to 13 min.", "r²SCAN+U single point (44 atoms, 32 k-points, spin-polarised, light settings): 5 s on one H100 GPU.", "r²SCAN+U search for the lowest filling of the orbitals, 2 runs (22 atoms, 12 k-points, spin-polarised, light settings): 36 s to 3.3 min each on 4 vCPUs (Intel Xeon).", "r²SCAN+U relaxation (22 atoms, 4×4×4 k-mesh, spin-polarised, 7 steps): 1.7 min on 4 vCPUs (Intel Xeon 6975P-C).", "r²SCAN+U relaxation, 2 runs (22 atoms, spin-polarised, 2 steps): 5 s (192 k-points) and 5 s (210 k-points) on one H100 GPU.", "r²SCAN+U relaxation, 4 runs (44 atoms, spin-polarised): from 1.9 min (96 k-points, 2 steps) to 10 min (36 k-points, 8 steps) on 16 vCPUs, summing to 21 min.", "r²SCAN+U single point with band energies, 3 runs (22 atoms, 192 k-points, spin-polarised): from 35 s (bands at 30 k-points) to 98 s (bands at 67 k-points) on 16 vCPUs, summing to 3.6 min.", "Together these used 11 vCPU-hours and 15 s of an H100."]}}